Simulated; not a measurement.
{"material": "amorphous Si₈₆La₁₄ oxynitride with 19% N", "family": "silicate, aluminate and oxynitride glasses", "design": {"Al": 0, "Mg": 0, "Sr": 0, "La": 14, "Y": 0, "Sc": 0, "Ta": 0, "Ti": 0, "nitrogen": 19}, "nominal_atomic_percent": {"Si": 31.13, "La": 5.07, "O": 51.68, "N": 12.12}, "method": "A learned potential (a NEP fitted to r²SCAN) cooled 16 melts of about 399 atoms from 4117 K at 7 K/ps in LAMMPS. Anions were kept from pairing in the melts, and any percentage of N in the name is of the anions. The densities and neighbours are the potential's, at 300 K, over the 16 that stayed amorphous. The mean coordination counts the anions around a cation, which lie within 3.2 Å of La and 2.1 Å of Si, or 0.1 Å more for nitrogen. The neighbours are counted in the same way. The rest are means over small cells, which the potential quenched faster. r²SCAN in the DFT code relaxed the atoms without spin, in a cell whose volume the potential had set, and HSE06 was run on the result. A gap lies between a cell's highest filled and lowest empty levels at Γ, so tail and defect states count. The formation energy is from the elements' crystals and O₂ and N₂ molecules, with no correction. The quench is many orders of magnitude faster than any real melt's, and the glass has no hydrogen or pores, so a deposited film may be denser or lighter. This composition may crystallise, unmix or lose nitrogen when it is really melted.", "check_against_measurements": {"summary": "This method's density was compared with 56 measurements on bulk silicate, aluminate and oxynitride glasses, of which 23 were new after the potential's last refit. It was 4% low on average and 11% low at worst, in the only glass with Ta, and a change between two glasses was off by 3.7% (root mean square). Only one glass had Ti, and every one with nitrogen also had Mg, Sr, Sc, Y or La. The number density is the same quantity over the known mean mass, so it has the same errors. No deposited film was compared, and nor was any gap, formation energy or coordination number.", "properties": {"density": {"bar": "met", "least_change_taken_as_resolved": "8%"}, "number density": {"bar": "met", "least_change_taken_as_resolved": "8%"}}}, "density_g_per_cm3": {"mean": 3.063, "standard_error": 0.012}, "atoms_per_nm3": {"mean": 71.659, "standard_error": 0.268}, "mean_coordination": {"mean": 4.386, "standard_error": 0.008}, "formation_energy_ev_per_atom": {"mean": -2.612, "standard_error": 0.009}, "r2scan_gap_ev": {"mean": 3.707, "standard_error": 0.147}, "hse06_gap_ev": {"mean": 4.884, "standard_error": 0.136}, "each_glass_density_g_per_cm3": [2.987, 3.019, 3.113, 3.158, 3.01, 3.086, 3.014, 3.035, 3.109, 3.14, 3.038, 3.056, 3.049, 3.076, 3.049, 3.072], "neighbours": {"La": {"O": {"number": 5.52, "distance_angstrom": 2.596}, "N": {"number": 1.22, "distance_angstrom": 2.662}}, "Si": {"O": {"number": 2.986, "distance_angstrom": 1.638}, "N": {"number": 1.018, "distance_angstrom": 1.725}}}, "small_cells": {"asked": 6, "relaxed": 6, "with_hse06": 6, "whose_relaxation_ended_early": 0, "with_crystalline_order": 0}, "run_times": ["a learned potential's quench at 7 K/ps in LAMMPS, 4 melts to a run, 4 runs (398 to 400 atoms): 2,864 to 4,769 s each on 4 vCPUs (AMD EPYC, Intel Xeon).", "a learned potential's quench of 6 small cells in LAMMPS (80 atoms): 173 s on 4 vCPUs (Intel Xeon).", "r²SCAN relaxation, 6 runs (80 to 83 atoms): 27 to 111 s each on 16 vCPUs (AMD EPYC, Intel Xeon).", "r²SCAN single point, 6 runs (80 to 83 atoms): 6 to 15 s each on 16 vCPUs (AMD EPYC, Intel Xeon).", "HSE06 single point, 6 runs (80 to 83 atoms): 11 to 17 s each on 16 vCPUs (AMD EPYC)."]}